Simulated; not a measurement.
{"material": "amorphous Si₅₆Ba₃₄B₁₀ oxynitride with 25% N", "nominal_atomic_percent": {"B": 4.11, "Ba": 13.99, "N": 14.72, "O": 44.15, "Si": 23.03}, "how_its_cells_were_made": "The learned potential PET-MAD-S 1.6 cooled 6 melts of about 98 atoms (starting temperature 3800 to 4500 K) at 110 to 120 K/ps, with its pressure corrected to DFT's, to 45% of their starting temperature, and then to 300 K in a few ps. VASP, in r²SCAN+rVV10 without spin, then relaxed each glass's atoms and volume at 0 K. Springs kept the hot anions from pairing. So fast a quench leaves more disorder than a real glass has, and the composition may really crystallise or unmix.", "caution": "Some of these results are doubtful; see the notes after them.", "cell": "Number 2 of 6. One cell's values scatter about the glass's.", "atoms_in_the_cell": {"B": 4, "Ba": 13, "N": 14, "O": 42, "Si": 22}, "structure": {"method": "A learned potential's quench, last relaxed in r²SCAN+rVV10 by our DFT code.", "cubic_cell_side_angstrom": 11.318, "positions_angstrom": {"B": [[6.36, 10.38, 9.39], [6.74, 9.43, 0.92], [0.39, 6.14, 3.09], [4.66, 10.35, 5.75]], "Ba": [[7.82, 6.67, 11.02], [3.15, 7.39, 4.73], [2.9, 0.22, 8.9], [3.39, 6.35, 0.89], [5.34, 7.85, 7.95], [10.55, 1.23, 7.71], [6.48, 1.51, 7.42], [1.65, 10.63, 1.13], [8.04, 10.46, 4.68], [11.25, 3.89, 0.53], [0.14, 6.21, 8.33], [4.2, 1.82, 3.81], [7.06, 3.55, 2.06]], "N": [[0.78, 6.66, 1.83], [10.82, 8.96, 0.15], [6.42, 6.48, 5.26], [2.52, 3.91, 7.94], [8.39, 1.49, 3.33], [9.68, 10.49, 2.39], [8.99, 5.86, 6.31], [6.03, 10.45, 1.69], [10.36, 5.95, 3.68], [7.5, 6.18, 2.68], [6.65, 0.04, 10.46], [9.93, 8.64, 8.69], [9.57, 7.69, 1.8], [0.05, 4.46, 5.9]], "O": [[4.12, 1.98, 6.66], [5.87, 8.29, 0.85], [10.84, 1.55, 2.0], [2.74, 6.69, 7.56], [1.58, 1.51, 6.99], [3.97, 11.15, 11.3], [1.49, 5.63, 3.9], [5.48, 11.15, 5.23], [5.75, 3.79, 4.43], [8.89, 4.05, 8.45], [1.37, 2.36, 10.01], [5.32, 10.46, 8.56], [0.82, 3.32, 3.32], [9.55, 10.92, 10.16], [7.79, 8.36, 6.79], [1.75, 0.81, 3.28], [3.52, 8.95, 2.29], [4.39, 5.2, 6.29], [10.75, 1.59, 4.65], [10.57, 6.26, 10.89], [8.5, 1.82, 9.56], [5.51, 5.05, 0.03], [9.08, 3.8, 4.48], [8.02, 9.35, 0.51], [5.4, 1.74, 1.26], [8.57, 1.71, 6.05], [8.5, 10.73, 7.38], [7.37, 6.23, 8.48], [4.71, 6.17, 3.08], [8.61, 4.04, 11.14], [8.58, 1.17, 0.73], [5.87, 8.43, 3.5], [6.83, 4.25, 6.8], [3.86, 9.5, 6.21], [2.5, 3.44, 5.26], [3.95, 3.15, 10.09], [4.63, 5.35, 8.9], [7.25, 9.28, 9.19], [6.51, 3.45, 9.51], [1.95, 4.93, 10.42], [8.67, 7.84, 4.44], [0.73, 10.35, 9.51]], "Si": [[6.16, 6.73, 3.51], [9.14, 2.17, 4.64], [8.01, 5.12, 7.55], [5.09, 9.08, 2.19], [5.41, 0.33, 0.51], [8.31, 0.53, 10.6], [10.91, 7.29, 0.77], [5.16, 4.25, 10.03], [0.44, 1.71, 3.38], [9.52, 9.3, 1.29], [3.49, 5.28, 7.67], [5.85, 4.84, 5.61], [8.13, 3.4, 9.78], [2.65, 2.65, 6.73], [2.37, 3.56, 9.66], [9.33, 0.78, 2.14], [10.65, 9.64, 9.85], [9.99, 5.0, 5.13], [8.52, 9.28, 8.05], [1.17, 4.2, 4.7], [7.97, 7.13, 5.74], [8.98, 6.84, 3.1]]}}, "density": {"method": "The volume that VASP's r²SCAN+rVV10 gave after the learned potential's quench.", "known_error": "It was 4% from the measured density (root mean square) in 45 oxide glasses and dense films.", "g_per_cm3": 3.8}, "thermal_conductivity": {"method": "Calculated by the harmonic theory of Allen and Feldman, in r²SCAN+rVV10 without spin, by our plane-wave PAW DFT code. That relaxed the cell's atoms again at its volume, to 0.003 eV/Å, and found its force constants by perturbation theory, at 500 eV and Γ. They were interpolated to 4×4×4 wavevectors, with the long-ranged forces of the Born charges. A mode's diffusivity sums its couplings to the others by the heat flux, and we gave that sum's delta function a Gaussian's standard deviation of 1.4 meV, which is four spacings of the lower half of the modes. The modes have Bose–Einstein statistics, and the structure is frozen at every temperature. Anharmonicity, the long free paths of sound waves, any electrons' heat and a film's interfaces are left out.", "known_error": "It usually reads low, and it failed its check on films. For about 55 bulk oxide glasses at room temperature, it gave a median 0.8 of the measured value, and 0.65 to 1.1 for eight in ten. About a quarter of those were measured as diffusivities, which we multiplied by our own heat capacities. For 19 oxide and nitride films the median was 0.8 too, but that range was 0.5 to 1.6, and it predicted the changes between one laboratory's films no better than assuming none. In–Zn and In–Ga–Zn oxides read 0.45 to 0.75, and no oxide of Hf or Zr could be checked. Other temperatures are nearly unchecked, and the cold values can be much lower still, as Si₃N₄'s was at 100 K.", "at_300_k_w_per_m_k": 0.49, "along_x_y_and_z_at_300_k_w_per_m_k": [0.404, 0.524, 0.543], "by_temperature_w_per_m_k": {"100 K": 0.262, "150 K": 0.349, "200 K": 0.41, "250 K": 0.456, "300 K": 0.49, "400 K": 0.539, "500 K": 0.569, "600 K": 0.59}}, "dielectric_response": {"method": "Perturbation theory in r²SCAN+rVV10 by our DFT code, on a shifted 2×2×2 mesh, with the ions' part from the harmonic modes at Γ. One soft mode can dominate that part in a cell.", "known_error": "These weren't themselves checked against measurements. In 356 oxide cells both constants were a median 2% above those of a method in VASP, whose static constant erred by about 25% against measured oxides. That one was 1.6 to 1.8 times too high for five of nine films with much La or Zr, and only 0.4 to 0.6 of the four highest measured constants, those of Nb₂O₅, SrTa₂O₆, LaLuO₃ and a bismuth borate.", "electronic_dielectric_constant": 2.94, "static_dielectric_constant": 9.01, "mean_born_charges_e": {"B": 1.85, "Ba": 2.67, "N": -2.17, "O": -1.87, "Si": 3.04}}, "notes_on_the_results": {"caution": ["In this cell, as last relaxed in r²SCAN+rVV10 by our DFT code, boron has only two neighbours within 2 Å at 1 of 4 sites. The learned potential's fast quench often leaves such atoms, which a real glass needn't have. In r²SCAN+rVV10, cells with them typically have a harmonic mode at 1,800 to 2,100 cm⁻¹, which cells without them lack."]}, "run_times": ["r²SCAN+rVV10 relaxation, perturbation theory with a field and Allen–Feldman sums in our DFT code (95 atoms): 450 s on 16 vCPUs (AMD EPYC)."]}